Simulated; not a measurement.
{"formula": "Rb3Cu2CoF9", "space_group": "C2", "property": "orbital make-up of the electronic states", "method": {"name": "r²SCAN+U (U = 3 eV on Cu and 2.3 eV on Co), with Löwdin's projections of the states", "program": "our DFT code", "known_error": "In our tests on eleven compounds of Cr to Ni, VASP's U, which acts on other orbitals than our DFT code's, gave the d states 1 to 9 points more of the valence edge, in one made the lowest empty state another band's, and moved the d states' centre up by up to 0.4 eV and the anion's p down by up to 0.6 in the five where those were compared, while another choice of orbitals often changes a share by 10 to 60% of itself."}, "notes": ["Our DFT code projects the states on free atoms' orbitals, made orthogonal by Löwdin's method, and our own script averages over energy, so counts and shares are approximate.", "A shell's centre is the mean energy of the middle 80% of its filled states, over all its element's atoms, and its marks are the means around their 10% and 90% points. Its count includes its share of the bonds, so a formally empty shell has one too.", "What a shell has below the lowest energy that is counted, as in the 2s bands of N, O and F, is left out, so its count can be short.", "Energies are from the valence-band top, and states are counted down to −12 eV, or −17 for Rb 4p. A shell may have gaps between its marks, so its centre is a mean and needn't be a level. Weight in a distant band can pull a mark far out, and the centre too.", "The U lowers the filled states of the shell that it acts on and raises the empty ones, so these figures depend on its size.", "The shares of the highest filled and the lowest empty state are means over any states that are degenerate with them. Those within 0.3 eV can differ, since a flatter band nearby can outweigh that state.", "The rest of the states lies in shells that aren't named, such as most elements' outer s, or in no orbital, as between the atoms. Most metals' empty p shells aren't projected on, so their neighbours' counts and shares take in part of that weight.", "These states are calculated without spin–orbit coupling, which would split Rb 4p.", "The remaining notes are on the crystal's structure and ground state.", "In our tests on five chlorides and bromides, the gap in r²SCAN with a U was up to 1.5 eV too narrow. We have tested no fluoride, whose gap may be several eV too narrow.", "r²SCAN+U can choose the wrong magnetic order, or give one to a crystal that really has none.", "Where Cu is beyond divalent, the gap and the moments can be false: r²SCAN with a U gave both to LaCuO₃, whose films are paramagnetic metals (Wang et al., arXiv:2504.07369, 2025).", "With a U, an order of the d orbitals can distort a crystal far more than it really does."], "caution": "The crystal's structure or ground state is in some doubt; see the notes after the results.", "structure": {"cell": {"a": 9.974, "b": 5.888, "c": 7.148, "beta": 91.78}, "sites": [["Rb", "2a", 0, 0, 0], ["Rb", "4c", 0.168, 0.5137, 0.6689], ["Cu", "4c", 0.1631, 0.505, 0.1708], ["Co", "2b", 0, 0.0193, 0.5], ["F", "2a", 0, 0.4907, 0], ["F", "4c", 0.078, 0.7793, 0.3388], ["F", "4c", 0.0848, 0.2756, 0.33], ["F", "4c", 0.1727, 0.0152, 0.6655], ["F", "4c", 0.2409, 0.7216, 0.0122]], "relaxed_in": "r²SCAN+U (U = 3 eV on Cu and 2.3 eV on Co)", "starting_structure": "a calculated one from the Alexandria database"}, "values": {"filled_shells": {"Rb 4p": {"electrons_per_atom": 6.0, "centre_eV": -8.37, "lower_mark_eV": -8.6, "upper_mark_eV": -7.6}, "Cu 3d": {"electrons_per_atom": 9.1, "centre_eV": -3.54, "lower_mark_eV": -5.7, "upper_mark_eV": -1.7}, "Co 3d": {"electrons_per_atom": 7.1, "centre_eV": -2.13, "lower_mark_eV": -5.1, "upper_mark_eV": 0.0}, "F 2p": {"electrons_per_atom": 5.8, "centre_eV": -3.24, "lower_mark_eV": -5.3, "upper_mark_eV": -1.9}}, "shares_within_0.3_eV_of_the_valence_band_top_percent": {"Co 3d": 83, "F 2p": 16, "Cu 3d": 1, "the rest": 1}, "shares_within_0.3_eV_of_the_conduction_band_bottom_percent": {"Cu 3d": 77, "F 2p": 18, "Co 3d": 1, "the rest": 4}, "shares_of_the_highest_filled_state_percent": {"Co 3d": 81, "F 2p": 18}, "shares_of_the_lowest_empty_state_percent": {"Cu 3d": 80, "F 2p": 14, "the rest": 6}}, "ground_state": {"method": "r²SCAN+U", "program": "our DFT code", "energy_above_hull_meV_per_atom": 13, "magnetic_order": "antiferromagnetic"}, "notes_on_the_results": {"notes": ["The highest energy at which Rb 4p holds most of the states is −8.04 eV, and the next band begins 1.25 eV above that.", "The remaining notes are on the crystal's structure and ground state.", "The crystal's relaxation began in space group P-3m1 with 15 atoms in the primitive cell, and didn't keep that symmetry.", "The electrons with a U may settle in several states, and this is the lowest that a search found in this cell."]}, "run_times": {"this_property": ["Our DFT code, r²SCAN+U single point with density of states (30 atoms, 75 k-points, 484-point k-mesh for the density of states, spin-polarised): 5.0 min on 16 vCPUs (Intel Xeon)."]}}